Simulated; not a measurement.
{"formula": "La2Ni2GeP", "space_group": "P-6m2", "property": "electric field gradients and quadrupole couplings", "method": {"name": "r²SCAN", "program": "our DFT code", "known_error": "In our tests on 74 crystals, 83 quadrupole couplings of various elements lay typically 10% from the measured ones, and within 25% four times in five, though small ones can be far off."}, "notes": ["The gradients are for atoms at rest. Vzz is the tensor's principal value of largest size. A coupling is the size of eQVzz/h, for the isotope's tabulated quadrupole moment Q (Stone, IAEA, INDC(NDS)-0833, 2021). A site's number counts its element's sites in the structure's order."], "caution": "Some of these results are doubtful; see the notes after them.", "structure": {"cell": {"a": 4.081, "c": 8.4}, "sites": [["La", "2g", 0, 0, 0.2435], ["Ni", "1c", "1/3", "2/3", 0], ["Ni", "1f", "2/3", "1/3", 0.5], ["Ge", "1d", "1/3", "2/3", 0.5], ["P", "1e", "2/3", "1/3", 0]], "relaxed_in": "r²SCAN", "starting_structure": "a calculated one from the Open Quantum Materials Database"}, "values": {"sites": {"La": {"Vzz_1e21_V_per_m2": -7.58, "asymmetry": 0.0, "Vzz_axis": "along c", "isotope": "139La", "quadrupole_coupling_size_MHz": 37.8, "highest_NQR_line_MHz": 8.1}, "Ni1": {"Vzz_1e21_V_per_m2": 6.8, "asymmetry": 0.0, "isotope": "61Ni", "quadrupole_coupling_size_MHz": 26.6, "highest_NQR_line_MHz": 13.3}, "Ni2": {"Vzz_1e21_V_per_m2": 4.16, "asymmetry": 0.0, "isotope": "61Ni", "quadrupole_coupling_size_MHz": 16.3, "highest_NQR_line_MHz": 8.15}, "Ge": {"Vzz_1e21_V_per_m2": 1.24, "asymmetry": 0.0, "isotope": "73Ge", "quadrupole_coupling_size_MHz": 5.87, "highest_NQR_line_MHz": 0.978}, "P": {"Vzz_1e21_V_per_m2": -2.75, "asymmetry": 0.0}}}, "ground_state": {"method": "r²SCAN", "program": "our DFT code", "energy_above_hull_meV_per_atom": 16, "magnetic_order": "none"}, "notes_on_the_results": {"notes": ["The gradient at Ni1 and Ni2 is less sure than the known error says. In our repeats of gradients over 0.3 × 10²¹ V/m² that passed our other checks, our DFT code's and VASP's sizes differed by over a quarter at 17 of 48 sites of Ni and 12 of 44 of Ir, against 4% of all others.", "At Ni1, Ni2, Ge and P, a coarser mesh of k-points may change the gradient by up to a quarter, or by 0.04 × 10²¹ V/m² where it is small."]}, "run_times": {"this_property": ["Our DFT code, r²SCAN single point with electric field gradients, 2 runs (6 atoms): 46 s (2,048 k-points) and 78 s (4,000 k-points) on 4 vCPUs (AMD EPYC)."]}}